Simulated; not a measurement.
{"formula": "KZrS2F", "space_group": "P2_1/m", "property": "Bader charges", "method": {"name": "r²SCAN, with Bader's analysis of the density", "program": "our DFT code", "known_error": "In our tests on over 100 crystals, our DFT code's and VASP's mean charges of an element differed by 0.01 e in the median, and by about 0.3 e at most, in perchlorates, where our DFT code's match a calculation with all the electrons."}, "notes": ["A Bader charge is not an oxidation state: in a salt it's usually smaller, and in an alloy it also counts how the atoms share the space.", "Our own script averages the atoms' charges, and gives any maximum of the density on a bond between two like atoms of a non-metal or metalloid to those atoms.", "The remaining notes are on the crystal's structure and ground state.", "The gap in r²SCAN is typically 20 to 30% too narrow, by our tests."], "values": {"mean_charges_e": {"K": 0.87, "Zr": 2.35, "S": -1.22, "F": -0.78}, "mean_basin_volumes_Å3": {"K": 20.7, "Zr": 12.0, "S": 32.7, "F": 17.0}}, "structure": {"cell": {"a": 7.579, "b": 3.743, "c": 8.626, "beta": 108.04}, "sites": [["K", "2e", 0.202, 0.25, 0.3009], ["Zr", "2e", 0.3254, 0.25, 0.8207], ["S", "2e", 0.6575, 0.25, 0.369], ["S", "2e", 0.6829, 0.25, 0.9664], ["F", "2e", 0.0479, 0.25, 0.758]], "relaxed_in": "r²SCAN", "starting_structure": "a calculated one from the Alexandria database"}, "ground_state": {"method": "r²SCAN", "program": "our DFT code", "energy_above_hull_meV_per_atom": 0, "magnetic_order": "none"}, "run_times": {"this_property": ["Our DFT code, r²SCAN single point with Bader charges (10 atoms, 168 k-points): 25 s on 4 vCPUs (Intel Xeon)."]}}